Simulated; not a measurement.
{"formula": "YO(OH)", "space_group": "P2_1/m", "property": "phonon spectrum", "method": {"name": "harmonic phonons by finite displacements in r²SCAN", "program": "The DFT code for the forces and phonopy 4.13 for the interpolation, with our own scripts for the force constants and sums", "known_error": "In our tests of r²SCAN on insulators without moments, the highest optical frequency at Γ, without any longitudinal shift, was typically 1.3% from the measured one (91 crystals) and the entropy at 298 K 1.2% (62), with nine in ten within about 6 and 4%, but one soft polar mode was 30% too low."}, "notes": ["The force constants are from frozen waves at 10 distinct wavevectors, on a superlattice that is at least 11 Å across.", "The LO–TO splitting is from Born charges and ε∞ found by perturbation theory with r²SCAN.", "The optical frequencies at Γ are without the shift of the longitudinal modes.", "The sums over the modes are given whether or not the crystal survives to each temperature, and leave out anharmonicity and thermal expansion.", "An instability between the calculated wavevectors could be missed, as could a weak one to a uniform strain.", "The Debye temperature is that of a Debye spectrum with the same mean frequency, and can lie far from the usual one, which rests on the sound waves.", "The dispersion's lines are in the reciprocal axes of the conventional cell, and run from Γ up to the wave that doubles the primitive cell. A point with * is interpolated, which is least sure for the lowest branches, and can make a real mode imaginary. At ζ = 0 the longitudinal modes have their shift for that direction.", "Wavevectors q are in the reciprocal axes of the conventional cell.", "The remaining notes are on the crystal's structure and ground state.", "The gap in r²SCAN is typically 20 to 30% too narrow, by our tests."], "caution": "The crystal's structure or ground state is in some doubt; see the notes after the results.", "values": {"has_imaginary_modes": false, "highest_frequency_cm-1": 3813, "optical_frequencies_at_gamma_cm-1": [129, 168, 186, 232, 255, 269, 271, 274, 321, 344, 350, 387, 421, 444, 459, 501, 648, 664, 807, 3794, 3808], "highest_longitudinal_frequency_at_gamma_cm-1": 3813, "frequencies_at_zone_boundary_cm-1": {"q = (0, 0, 1/2)": [72, 82, 104, 146, 154, 166, 206, 243, 264, 292, 328, 331, 344, 347, 402, 429, 447, 502, 553, 649, 724, 808, 3795, 3808], "q = (1/2, 0, 0)": [98, 106, 127, 157, 157, 201, 208, 234, 279, 284, 342, 345, 372, 386, 400, 409, 436, 548, 562, 637, 683, 778, 3796, 3811], "q = (1/2, 0, 1/2)": [108, 117, 118, 134, 144, 213, 236, 236, 303, 306, 331, 367, 375, 382, 399, 406, 429, 540, 546, 637, 706, 779, 3796, 3810], "q = (0, 1/2, 1/2)": [136, 136, 143, 143, 230, 230, 269, 269, 321, 321, 331, 331, 382, 382, 414, 414, 452, 452, 520, 520, 783, 783, 3799, 3799], "q = (0, 1/2, 0)": [143, 143, 156, 156, 224, 224, 245, 245, 302, 302, 317, 317, 396, 396, 417, 417, 457, 457, 538, 538, 781, 781, 3799, 3799], "q = (1/2, 1/2, 1/2)": [155, 155, 179, 179, 228, 228, 273, 273, 312, 312, 327, 327, 345, 345, 380, 380, 476, 476, 582, 582, 779, 779, 3800, 3800], "q = (1/2, 1/2, 0)": [163, 163, 179, 179, 208, 208, 273, 273, 277, 277, 321, 321, 366, 366, 386, 386, 480, 480, 578, 578, 781, 781, 3800, 3800]}, "dispersion_cm-1": {"(ζ, 0, 0)": {"ζ = 0": [0, 0, 0, 129, 168, 186, 232, 255, 269, 271, 275, 324, 344, 387, 421, 444, 459, 501, 576, 648, 667, 807, 3794, 3813], "ζ = 1/8*": [27, 46, 63, 123, 171, 184, 234, 251, 265, 281, 283, 325, 349, 388, 416, 440, 445, 518, 572, 647, 670, 804, 3795, 3813], "ζ = 1/4*": [58, 79, 117, 118, 169, 184, 236, 238, 264, 291, 307, 330, 361, 388, 404, 430, 433, 540, 563, 644, 676, 796, 3795, 3812], "ζ = 3/8*": [90, 94, 122, 151, 162, 191, 219, 235, 271, 290, 334, 338, 376, 378, 401, 417, 433, 552, 557, 640, 681, 784, 3796, 3811], "ζ = 1/2": [98, 106, 127, 157, 157, 201, 208, 234, 279, 284, 342, 345, 372, 386, 400, 409, 436, 548, 562, 637, 683, 778, 3796, 3811]}, "(0, ζ, 0)": {"ζ = 0": [0, 0, 0, 168, 186, 230, 255, 269, 270, 271, 274, 321, 350, 387, 421, 444, 459, 501, 600, 648, 664, 807, 3794, 3808], "ζ = 1/8*": [42, 55, 73, 174, 182, 233, 253, 253, 261, 273, 296, 321, 357, 386, 422, 435, 465, 498, 590, 643, 666, 812, 3795, 3808], "ζ = 1/4*": [82, 100, 136, 156, 212, 234, 242, 242, 255, 283, 311, 322, 376, 387, 418, 420, 475, 486, 571, 594, 705, 815, 3796, 3805], "ζ = 3/8*": [118, 131, 150, 172, 217, 229, 241, 243, 274, 299, 312, 325, 392, 397, 406, 415, 468, 476, 546, 552, 746, 805, 3797, 3802], "ζ = 1/2": [143, 143, 156, 156, 224, 224, 245, 245, 302, 302, 317, 317, 396, 396, 417, 417, 457, 457, 538, 538, 781, 781, 3799, 3799]}, "(0, 0, ζ)": {"ζ = 0": [0, 0, 0, 129, 168, 186, 232, 255, 269, 271, 277, 344, 350, 387, 413, 421, 444, 501, 557, 648, 726, 807, 3794, 3809], "ζ = 1/8*": [23, 26, 50, 126, 165, 181, 234, 256, 268, 270, 280, 344, 349, 384, 409, 423, 444, 501, 557, 648, 726, 807, 3794, 3808], "ζ = 1/4*": [44, 52, 98, 120, 160, 168, 238, 245, 268, 279, 288, 344, 348, 373, 405, 426, 446, 501, 555, 648, 725, 807, 3795, 3808], "ζ = 3/8*": [63, 72, 110, 140, 154, 155, 224, 242, 265, 290, 304, 344, 347, 354, 402, 428, 447, 501, 554, 649, 725, 808, 3795, 3808], "ζ = 1/2": [72, 82, 104, 146, 154, 166, 206, 243, 264, 292, 328, 331, 344, 347, 402, 429, 447, 502, 553, 649, 724, 808, 3795, 3808]}}, "density_of_states": {"bin_width_cm-1": 200, "percent_of_modes": [20, 43, 18, 8, 3, 0, 0, 0, 0, 0, 0, 0, 0, 0, 0, 0, 0, 0, 4, 4]}, "mean_frequency_cm-1": 644, "mean_frequency_by_element_cm-1": {"Y": 198, "O": 397, "H": 1585}, "debye_temperature_of_the_mean_frequency_K": 1235, "widest_gap_cm-1": 2973, "branch_groups": [{"branches": 22, "range_cm-1": [0, 821], "kinetic_energy_percent": {"O": 54, "Y": 27, "H": 19}}, {"branches": 2, "range_cm-1": [3794, 3813], "kinetic_energy_percent": {"H": 94}}], "zero_point_energy_meV_per_atom": 119.8, "vibrational_free_energy_meV_per_atom": {"50 K": 120, "100 K": 119, "200 K": 111, "298 K": 97, "600 K": 21, "1000 K": -131}, "vibrational_entropy_J_per_K_mol_atoms": {"50 K": 0.7, "100 K": 3.4, "200 K": 10.5, "298 K": 16.9, "600 K": 30.6, "1000 K": 41.8}, "isochoric_heat_capacity_J_per_K_mol_atoms": {"50 K": 1.9, "100 K": 6.6, "200 K": 13.9, "298 K": 17.6, "600 K": 21.3, "1000 K": 22.5}, "isochoric_specific_heat_at_298_K_J_per_g_K": 0.578, "mean_on_site_force_constant_N_per_m": {"Y": 253, "O": 269, "H": 285}, "rms_displacement_along_one_axis_at_298_K_Å": {"Y": 0.066, "O": 0.085, "H": 0.227}, "rms_displacement_along_one_axis_at_0_K_Å": {"Y": 0.034, "O": 0.058, "H": 0.167}, "rms_displacement_by_axis_at_298_K_Å": {"Y": {"a": 0.069, "b": 0.064, "c": 0.065}, "O": {"a": 0.079, "b": 0.093, "c": 0.081}, "H": {"a": 0.107, "b": 0.311, "c": 0.208}}}, "structure": {"cell": {"a": 4.302, "b": 3.639, "c": 5.965, "beta": 108.96}, "sites": [["Y", "2e", 0.1681, 0.25, 0.3111], ["O", "2e", 0.734, 0.25, 0.4493], ["O", "2e", 0.7497, 0.25, 0.9381], ["H", "2e", 0.5198, 0.25, 0.9219]], "relaxed_in": "r²SCAN", "starting_structure": "a calculated one from the Materials Project"}, "ground_state": {"method": "r²SCAN", "program": "dft", "energy_above_hull_meV_per_atom": 0, "magnetic_order": "none"}, "notes_on_the_results": {"notes": ["The zone's boundary is listed only where a wave doubles the cell. The softest mode there has 80% of its kinetic energy on Y and 20% on O, and moves the atoms mostly along b.", "The remaining notes are on the crystal's structure and ground state.", "Learned potentials relaxed some other structures of this formula and put them higher, and DFT didn't calculate them, so one may still be lower."]}, "run_times": {"this_property": ["r²SCAN single point, 65 runs: from 7 s (8 atoms, 128 k-points) to 17 s (16 atoms, 64 k-points) on 4 vCPUs (AMD EPYC), summing to 15 min.", "r²SCAN single point, 24 runs (32 atoms, 32 k-points): 9 to 12 s each on 16 vCPUs (AMD EPYC), summing to 3.9 min.", "r²SCAN DFPT permittivity and Born charges with their ground state (8 atoms, 96 k-points, further k-points of its own for the field's response): 9 s on 16 vCPUs (AMD EPYC).", "phonopy, phonon spectrum and thermal properties from given force constants (8 atoms): 3 s on 4 vCPUs (AMD EPYC).", "phonopy, phonon density of states from given force constants (8 atoms): 2 s on 4 vCPUs (AMD EPYC).", "phonopy, phonon dispersion from given force constants (8 atoms): 1 s on 4 vCPUs (AMD EPYC).", "Together these used 2.1 vCPU-hours."]}}